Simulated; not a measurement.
{"formula": "Ta3N5", "space_group": "Cmcm", "property": "the electronic and static permittivities, Born charges and optical vibrations at Γ", "method": {"name": "the dielectric response, starting from the crystal as relaxed in BLYP", "program": "our DFT code", "run_in": "BLYP", "as_run": ["Our DFT code calculated the response to a field and the vibrations at Γ by perturbation theory in BLYP, for the relaxed crystal. The k-mesh may be coarse for the vibrations. It wasn't refined further, since a small error in their forces would change the static permittivity by under 4%."], "by_quantity": ["birefringence: BLYP, of the electrons alone, at long wavelengths; in size", "refractive index: BLYP, of the electrons alone, at long wavelengths"], "in_general": "Perturbation theory gives the electronic permittivity and, except in most magnets, the Born charges. Where it can't take the ground state's functional, another stands in. Harmonic vibrations give the ions' part. Against measurements, r²SCAN's electronic permittivity was typically 5% off (HSE06's 2%), at worst 31% high or 66% low, and the top frequency 3%. Across 120 crystals, r²SCAN's static permittivity was typically 4% off below 20, and 21% above. Our DFT code gives the electrons' response and force constants. A repeat uses VASP. Our own scripts take slopes where runs give only forces or Berry phases, impose symmetry and sum rules, find the modes, and apply Gonze and Lee's formulas."}, "notes": ["Our DFT code calculated the response to a field and the vibrations at Γ by perturbation theory in BLYP, for the relaxed crystal. The k-mesh may be coarse for the vibrations. It wasn't refined further, since a small error in their forces would change the static permittivity by under 4%."], "structure": {"cell": {"a": 3.919, "b": 10.416, "c": 10.472}, "sites": [["Ta", "4c", 0, 0.196, 0.25], ["Ta", "8f", 0, 0.1327, 0.5602], ["N", "4c", 0, 0.7624, 0.25], ["N", "8f", 0, 0.047, 0.1183], ["N", "8f", 0, 0.3081, 0.0749]], "relaxed_in": "BLYP", "starting_structure": "a measured one from the Crystallography Open Database"}, "values": {"electronic_permittivity": 10.56, "static_permittivity": 56.5, "refractive_index": 3.249, "birefringence": 0.153, "lowest_optical_vibration_at_Γ_in_cm⁻¹": 78, "highest_vibration_at_Γ_without_the_longitudinal_shift_in_cm⁻¹": 845, "highest_vibration_at_Γ_with_the_longitudinal_shift_in_cm⁻¹": 897}, "notes_on_the_results": {"notes": ["Electronic permittivity ε∞, with the ions held: 10.95 along a, 10.75 along b and 9.96 along c, with a mean of 10.56. Well below the gap and above the vibrations, the mean gives a refractive index of 3.249, and the birefringence is 0.153.", "Born charges in e, as means over directions: Ta1 +7.63 (principal values +6.77, +7.34 and +8.79), Ta2 +6.95 (principal values +5.47, +7.32 and +8.06), N1 −4.46 (principal values −6.56, −4.09 and −2.74), N2 −4.09 (principal values −6.93, −4.27 and −1.05), N3 −4.45 (principal values −6.66, −3.65 and −3.04).", "Static permittivity, with the ions free and the cell held: 41.4 along a, 47.8 along b and 80.2 along c, with a mean of 56.5. Of the 45.9 that the ions add to the mean, 8.57 comes from the vibration at 277 cm⁻¹ (kinetic energy 91% N), 8.46 from that at 412 cm⁻¹ (95% N) and 7.50 from that at 228 cm⁻¹ (81% N and 19% Ta). The lowest vibration that adds 0.1 or more is at 78 cm⁻¹ (92% Ta), and adds 7.09. The polar vibrations' mean frequency, weighted by what each adds and taken over inverse squares, is 164 cm⁻¹.", "Optical vibrations at Γ, without the longitudinal shift, run from 78 to 845 cm⁻¹, and number 45. The lowest one's kinetic energy is 92% Ta, and the highest one's 100% N. With the field that a long polar wave brings, the highest frequency in any direction is 897 cm⁻¹."]}, "run_times": {"this_calculation": ["Our DFT code, BLYP DFPT Γ-point phonons, permittivity and Born charges with their ground state (16 atoms, 80 k-points, further k-points of its own for the field's response): 42 s on 16 vCPUs (AMD EPYC)."]}}